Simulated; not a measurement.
{"formula": "Ba2Mg2CuP3", "space_group": "P6_3/mmc", "property": "refractive index and optical absorption", "method": {"name": "r²SCAN by independent particles, moved to HSE06's gap, without excitons, local fields, phonons or spin–orbit coupling", "program": "dft", "known_error": "In our tests on 54 crystals with direct gaps over 1.2 eV, it missed the refractive index measured below the gap by 3% on average, while Abbe numbers were about a quarter too high, and absorption near the edge was often only half the measured."}, "notes": ["The onsets share the error of HSE06's gap. In our tests on 80 compounds of Cu or Ag, HSE06 missed the measured gap by 0.35 eV on average, and was usually too narrow."], "values": {"refractive_index_at_long_wavelengths": 2.89, "electronic_permittivity": 8.35, "refractive_index_at_589_nm": 3.66, "refractive_index_at_589_nm_by_polarisation": {"across c": 3.81, "along c": 3.38}, "birefringence_at_long_wavelengths": 0.133, "birefringence_at_589_nm": 0.433, "abbe_number": null, "onset_of_direct_absorption_at_1_per_μm_eV": 1.81, "onset_above_band_gap_eV": 0.76, "onset_of_direct_absorption_at_10_per_μm_eV": 2.16, "direct_absorption_at_589_nm_per_μm": 8.6, "efficiency_of_an_ideal_solar_cell_0.5_μm_thick_by_direct_absorption_percent": 13.2}, "structure": {"cell": {"a": 4.305, "c": 24.349}, "sites": [["Ba", "4e", 0, 0, 0.1573], ["Mg", "4f", "1/3", "2/3", 0.5384], ["Cu", "2c", "1/3", "2/3", 0.25], ["P", "2d", "1/3", "2/3", 0.75], ["P", "4f", "1/3", "2/3", 0.0699]], "relaxed_in": "r²SCAN", "starting_structure": "a calculated one, made by putting other elements into a structure from the Materials Project or the Crystallography Open Database and relaxing it with the learned potential PET-OMat"}, "ground_state": {"method": "r²SCAN", "program": "dft", "energy_above_hull_meV_per_atom": 7, "magnetic_order": "none"}, "notes_on_the_results": {"notes": ["Every transition is moved up by 0.37 eV, which makes the least direct gap 1.61 eV, as in HSE06. The band gap in HSE06 is 1.05 eV, and without phonons nothing is absorbed between the two.", "The transition across r²SCAN's least direct gap, at Γ, is weak: its Kane energy 2|p|²/m is 0.01 eV, as a mean over polarisations (0.02 across c and 0.00 along c). That is summed over the 4 transitions within about 0.03 eV of the lowest. The first transition at that point whose mean Kane energy is 1 eV or more lies 0.22 eV higher.", "Some polarisation reaches 1 per μm at 1.80 eV, and at 2.03 eV all of them do, a spread of 0.23 eV. By axis, it is first reached at 1.80 eV across c and 2.03 eV along c.", "Up to 9 eV, the mean ε₂, smoothed, has peaks of 9.0 at 2.5 eV, 12 at 5.1 eV and 11 at 5.9 eV.", "Light of 589 nm lies above the direct gap, so the index there is the real part of a complex one, which we haven't tested and which can change fast with the wavelength. The mean index doesn't rise from 656 nm to 486, where it is 3.51 and 3.26, so it has no Abbe number.", "Sunlight (AM1.5G) offers 45.7 mA/cm² above the band gap of 1.05 eV, of which a film 500 nm thick on a mirror, with no reflection at its front, absorbs 19.5 by direct transitions. With only the radiative loss of a perfect absorber with that gap, a film's efficiency would be 13.2%. With so indirect a gap a real film also absorbs with a phonon's help, as silicon does, and could be far more efficient.", "The remaining notes are on the crystal's structure and ground state.", "At its size, the gap in r²SCAN is typically 20 to 40% too narrow, by our tests, and can be under half the real one."]}, "run_times": {"this_property": ["HSE06 single point with band energies (16 atoms, 98 k-points, bands at 2 k-points): 51 s on 16 vCPUs (AMD EPYC).", "r²SCAN single point with independent-particle optics, 2 runs (16 atoms, 128 k-points): 31 s (1 k-point for the optics, 44 empty bands) and 12 min (92 empty bands) on 4 vCPUs (AMD EPYC).", "Together these used 63 vCPU-minutes."]}}